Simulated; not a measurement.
{"material": "Cd₀.₁₂₅Mg₀.₈₇₅Se/InAs on InAs(110)", "family": "junctions between semiconductors of different families", "design": {"substrate": "InAs", "face": "110", "first": "Cd0.125Mg0.875Se", "second": "InAs"}, "junction": "Cd₀.₁₂₅Mg₀.₈₇₅Se/InAs on InAs(110)", "substrate": "InAs", "face": "110", "method": "VASP. Each layer is strained to the substrate's lattice and relaxed in r²SCAN+rVV10. Its band edges are HSE06's, plus the shift that spin–orbit coupling gives the valence edge in r²SCAN. A superlattice of the two, relaxed in r²SCAN, lines them up. An alloy's conduction edge is the centre of its lowest unfolded valley. Its valence edge comes from the centre of its cell's three top levels, split again by the standard three-band formula, with its parents' calculated splitting under this strain and the cell's own strength of spin–orbit coupling.", "check_against_measurements": {"summary": "Against 14 measured junctions between families, the barrier for holes missed by 0.38 eV on average and by up to 0.75. Ten have germanium or its tin alloy as one side, six of them from one laboratory, and all ten steps came out too large in size. Only two join a III–V to a II–VI, and both came out about 0.2 eV too small. The other two, with silicon and copper chloride, came out 0.6 eV too small, and silicon-rich layers were left out of these rules after that was seen. Ten were measured on (001), where the offset depends on the interface's make-up, and all were calculated on (110). Barriers for electrons missed by 0.34 on average, their changes were no better than predicting none, and the gaps weren't scored.", "properties": {"barrier for holes": {"bar": "missed, with values 0.38 eV off on average against a bar of 0.34, though its error in a change is 0.17 where predicting no change has 0.49", "least_change_taken_as_resolved": "0.65 eV"}}, "failed": {"barrier for electrons": "an error in a change of 0.34 eV, against a bar of 0.17 and 0.33 for predicting no change"}}, "limits": "The atoms are at rest and the interfaces abrupt. Each layer is taken as coherent and uniform, whether or not it could be grown so. This method's gaps are mostly too small, by up to about 0.3 eV in cubic III–V compounds, 0.5 in cubic II–VI ones and 0.9 in ZnO, so it can close a narrow gap that is really open. Real interfaces between families mix and dope each other, which is left out. Against the centre of the top levels in cells of 256 atoms, in r²SCAN without spin–orbit coupling, an alloy's valence edge was mostly within 0.04 eV, but up to 0.12 too low in alloys of very unlike anions, whose highest, partly localised level lay up to 0.18 above it. The small cell also mixes the valleys, so the conduction edge can lie 0.3 eV above the cell's lowest level, and is then uncertain by about 0.1.", "definition": "A barrier is the step in energy that a carrier meets in passing from the first layer into the second, as the mean of the superlattice's two interfaces. For electrons it is the second layer's conduction edge less the first's, and for holes the first layer's valence edge less the second's.", "barriers_eV": {"HSE06": {"electrons": -1.064, "holes": -1.517}, "HSE06 with spin–orbit coupling": {"electrons": -1.064, "holes": -1.558}}, "alignment_as_calculated": "of type I, with both carriers in the second layer", "first_layer": {"material": "Cd0.125Mg0.875Se", "cell": "one special quasirandom structure of 32 atoms", "unstrained_a_by_Vegards_law_A": 5.957, "mean_strain_in_plane_percent": 2.17, "strain_along_growth_axis_percent": -1.83, "mean_tensile_stress_in_plane_GPa": 1.8, "mean_bond_lengths_A": {"Cd–Se": 2.665, "Mg–Se": 2.593}, "band_gap_eV": {"HSE06": 2.988, "HSE06 with spin–orbit coupling": 2.921}, "HSE06_valleys_above_conduction_edge_eV": {"Γ": [0.0], "X": [1.08, 1.09, 1.08], "Δ": [1.26, 1.26, 1.24], "L": [1.59, 1.58, 1.75, 1.74]}, "splitting_of_top_two_valence_bands_from_its_parents_under_this_strain_eV": 0.171, "small_cells_own_highest_level_above_the_valence_edge_eV": 0.006, "structure_before_relaxing": {"cell_A": [[8.607, 0.0, 0.0], [0.0, 12.172, 0.0], [0.0, 0.0, 8.317]], "symbols": ["Cd", "Se", "Mg", "Se", "Mg", "Se", "Cd", "Se", "Mg", "Se", "Mg", "Se", "Mg", "Se", "Mg", "Se", "Mg", "Se", "Mg", "Se", "Mg", "Se", "Mg", "Se", "Mg", "Se", "Mg", "Se", "Mg", "Se", "Mg", "Se"], "positions_A": [[0.0, 0.0, 1.04], [0.0, 1.522, 3.119], [2.152, 3.043, 3.119], [2.152, 4.564, 1.04], [0.0, 0.0, 5.198], [0.0, 1.522, 7.277], [2.152, 3.043, 7.277], [2.152, 4.564, 5.198], [0.0, 6.086, 1.04], [0.0, 7.608, 3.119], [2.152, 9.129, 3.119], [2.152, 10.65, 1.04], [0.0, 6.086, 5.198], [0.0, 7.608, 7.277], [2.152, 9.129, 7.277], [2.152, 10.65, 5.198], [4.303, 0.0, 1.04], [4.303, 1.522, 3.119], [6.455, 3.043, 3.119], [6.455, 4.564, 1.04], [4.303, 0.0, 5.198], [4.303, 1.522, 7.277], [6.455, 3.043, 7.277], [6.455, 4.564, 5.198], [4.303, 6.086, 1.04], [4.303, 7.608, 3.119], [6.455, 9.129, 3.119], [6.455, 10.65, 1.04], [4.303, 6.086, 5.198], [4.303, 7.608, 7.277], [6.455, 9.129, 7.277], [6.455, 10.65, 5.198]]}, "structure_after_relaxing": {"cell_A": [[8.607, 0.0, 0.0], [0.0, 12.172, 0.0], [0.0, 0.0, 8.27]], "symbols": ["Cd", "Se", "Mg", "Se", "Mg", "Se", "Cd", "Se", "Mg", "Se", "Mg", "Se", "Mg", "Se", "Mg", "Se", "Mg", "Se", "Mg", "Se", "Mg", "Se", "Mg", "Se", "Mg", "Se", "Mg", "Se", "Mg", "Se", "Mg", "Se"], "positions_A": [[-0.008, -0.039, 1.053], [0.007, 1.583, 3.162], [2.178, 3.014, 3.102], [2.154, 4.622, 1.082], [0.001, -0.049, 5.166], [-0.068, 1.543, 7.189], [2.15, 3.02, 7.226], [2.155, 4.634, 5.111], [-0.002, 6.078, 1.034], [-0.022, 7.634, 3.099], [2.128, 9.095, 3.102], [2.205, 10.633, 1.034], [-0.003, 6.08, 5.168], [0.021, 7.628, 7.237], [2.178, 9.097, 7.233], [2.153, 10.658, 5.167], [4.305, -0.008, 1.036], [4.32, 1.537, 3.108], [6.456, 3.046, 3.104], [6.453, 4.6, 1.037], [4.308, -0.05, 5.163], [4.352, 1.504, 7.225], [6.43, 3.064, 7.235], [6.451, 4.608, 5.167], [4.305, 6.081, 1.033], [4.284, 7.628, 3.103], [6.428, 9.094, 3.105], [6.396, 10.621, 1.037], [4.305, 6.081, 5.168], [4.323, 7.625, 7.234], [6.479, 9.096, 7.234], [6.46, 10.651, 5.166]]}}, "second_layer": {"material": "InAs", "cell": "four atoms", "unstrained_a_by_Vegards_law_A": 6.086, "mean_strain_in_plane_percent": 0.0, "strain_along_growth_axis_percent": -0.0, "mean_tensile_stress_in_plane_GPa": -0.0, "mean_bond_lengths_A": {"In–As": 2.635}, "band_gap_eV": {"HSE06": 0.407, "HSE06 with spin–orbit coupling": 0.3}, "HSE06_valleys_above_conduction_edge_eV": {"Γ": [-0.0], "L": [1.19, 1.19, 1.19, 1.19], "X": [1.74, 1.74, 1.74], "Δ": [1.8, 1.8, 1.8]}, "r2SCAN_splitting_of_top_two_valence_bands_eV": 0.0, "structure_before_relaxing": {"cell_A": [[4.303, 0.0, 0.0], [0.0, 6.086, 0.0], [0.0, 0.0, 4.303]], "symbols": ["In", "As", "In", "As"], "positions_A": [[0.0, 0.0, 1.076], [0.0, 1.522, 3.228], [2.152, 3.043, 3.228], [2.152, 4.564, 1.076]]}, "structure_after_relaxing": {"cell_A": [[4.303, 0.0, 0.0], [0.0, 6.086, 0.0], [0.0, 0.0, 4.303]], "symbols": ["In", "As", "In", "As"], "positions_A": [[0.0, 0.0, 1.076], [0.0, 1.522, 3.228], [2.152, 3.043, 3.228], [2.152, 4.564, 1.076]]}}, "superlattice_before_relaxing": {"cell_A": [[8.607, 0.0, 0.0], [0.0, 12.172, 0.0], [0.0, 0.0, 33.754]], "symbols": ["Cd", "Se", "Mg", "Se", "Mg", "Se", "Cd", "Se", "Mg", "Se", "Mg", "Se", "Mg", "Se", "Mg", "Se", "Mg", "Se", "Mg", "Se", "Mg", "Se", "Mg", "Se", "Mg", "Se", "Mg", "Se", "Mg", "Se", "Mg", "Se", "Cd", "Se", "Mg", "Se", "Mg", "Se", "Cd", "Se", "Mg", "Se", "Mg", "Se", "Mg", "Se", "Mg", "Se", "Mg", "Se", "Mg", "Se", "Mg", "Se", "Mg", "Se", "Mg", "Se", "Mg", "Se", "Mg", "Se", "Mg", "Se", "In", "As", "In", "As", "In", "As", "In", "As", "In", "As", "In", "As", "In", "As", "In", "As", "In", "As", "In", "As", "In", "As", "In", "As", "In", "As", "In", "As", "In", "As", "In", "As", "In", "As", "In", "As", "In", "As", "In", "As", "In", "As", "In", "As", "In", "As", "In", "As", "In", "As", "In", "As", "In", "As", "In", "As", "In", "As", "In", "As", "In", "As", "In", "As"], "positions_A": [[8.599, 12.133, 1.053], [0.007, 1.583, 3.162], [2.178, 3.014, 3.102], [2.154, 4.622, 1.082], [0.001, 12.123, 5.166], [8.538, 1.543, 7.189], [2.15, 3.02, 7.226], [2.155, 4.634, 5.111], [8.605, 6.078, 1.034], [8.585, 7.634, 3.099], [2.128, 9.095, 3.102], [2.205, 10.633, 1.034], [8.604, 6.08, 5.168], [0.021, 7.628, 7.237], [2.178, 9.097, 7.233], [2.153, 10.658, 5.167], [4.305, 12.164, 1.036], [4.32, 1.537, 3.108], [6.456, 3.046, 3.104], [6.453, 4.6, 1.037], [4.308, 12.122, 5.163], [4.352, 1.504, 7.225], [6.43, 3.064, 7.235], [6.451, 4.608, 5.167], [4.305, 6.081, 1.033], [4.284, 7.628, 3.103], [6.428, 9.094, 3.105], [6.396, 10.621, 1.037], [4.305, 6.081, 5.168], [4.323, 7.625, 7.234], [6.479, 9.096, 7.234], [6.46, 10.651, 5.166], [8.599, 12.133, 9.323], [0.007, 1.583, 11.432], [2.178, 3.014, 11.372], [2.154, 4.622, 9.352], [0.001, 12.123, 13.436], [8.538, 1.543, 15.459], [2.15, 3.02, 15.496], [2.155, 4.634, 13.381], [8.605, 6.078, 9.305], [8.585, 7.634, 11.369], [2.128, 9.095, 11.372], [2.205, 10.633, 9.304], [8.604, 6.08, 13.438], [0.021, 7.628, 15.508], [2.178, 9.097, 15.503], [2.153, 10.658, 13.438], [4.305, 12.164, 9.306], [4.32, 1.537, 11.378], [6.456, 3.046, 11.374], [6.453, 4.6, 9.308], [4.308, 12.122, 13.434], [4.352, 1.504, 15.495], [6.43, 3.064, 15.506], [6.451, 4.608, 13.437], [4.305, 6.081, 9.304], [4.284, 7.628, 11.373], [6.428, 9.094, 11.375], [6.396, 10.621, 9.307], [4.305, 6.081, 13.438], [4.323, 7.625, 15.504], [6.479, 9.096, 15.504], [6.46, 10.651, 13.437], [8.607, 0.0, 17.616], [8.607, 1.522, 19.768], [2.152, 3.043, 19.768], [2.152, 4.564, 17.616], [8.607, 0.0, 21.92], [8.607, 1.522, 24.071], [2.152, 3.043, 24.071], [2.152, 4.564, 21.92], [8.607, 0.0, 26.223], [8.607, 1.522, 28.375], [2.152, 3.043, 28.375], [2.152, 4.564, 26.223], [8.607, 0.0, 30.526], [8.607, 1.522, 32.678], [2.152, 3.043, 32.678], [2.152, 4.564, 30.526], [8.607, 6.086, 17.616], [8.607, 7.608, 19.768], [2.152, 9.129, 19.768], [2.152, 10.65, 17.616], [8.607, 6.086, 21.92], [8.607, 7.608, 24.071], [2.152, 9.129, 24.071], [2.152, 10.65, 21.92], [8.607, 6.086, 26.223], [8.607, 7.608, 28.375], [2.152, 9.129, 28.375], [2.152, 10.65, 26.223], [8.607, 6.086, 30.526], [8.607, 7.608, 32.678], [2.152, 9.129, 32.678], [2.152, 10.65, 30.526], [4.303, 0.0, 17.616], [4.303, 1.522, 19.768], [6.455, 3.043, 19.768], [6.455, 4.564, 17.616], [4.303, 0.0, 21.92], [4.303, 1.522, 24.071], [6.455, 3.043, 24.071], [6.455, 4.564, 21.92], [4.303, 0.0, 26.223], [4.303, 1.522, 28.375], [6.455, 3.043, 28.375], [6.455, 4.564, 26.223], [4.303, 0.0, 30.526], [4.303, 1.522, 32.678], [6.455, 3.043, 32.678], [6.455, 4.564, 30.526], [4.303, 6.086, 17.616], [4.303, 7.608, 19.768], [6.455, 9.129, 19.768], [6.455, 10.65, 17.616], [4.303, 6.086, 21.92], [4.303, 7.608, 24.071], [6.455, 9.129, 24.071], [6.455, 10.65, 21.92], [4.303, 6.086, 26.223], [4.303, 7.608, 28.375], [6.455, 9.129, 28.375], [6.455, 10.65, 26.223], [4.303, 6.086, 30.526], [4.303, 7.608, 32.678], [6.455, 9.129, 32.678], [6.455, 10.65, 30.526]]}, "superlattice_after_relaxing": {"cell_A": [[8.607, 0.0, 0.0], [0.0, 12.172, 0.0], [0.0, 0.0, 33.754]], "symbols": ["Cd", "Se", "Mg", "Se", "Mg", "Se", "Cd", "Se", "Mg", "Se", "Mg", "Se", "Mg", "Se", "Mg", "Se", "Mg", "Se", "Mg", "Se", "Mg", "Se", "Mg", "Se", "Mg", "Se", "Mg", "Se", "Mg", "Se", "Mg", "Se", "Cd", "Se", "Mg", "Se", "Mg", "Se", "Cd", "Se", "Mg", "Se", "Mg", "Se", "Mg", "Se", "Mg", "Se", "Mg", "Se", "Mg", "Se", "Mg", "Se", "Mg", "Se", "Mg", "Se", "Mg", "Se", "Mg", "Se", "Mg", "Se", "In", "As", "In", "As", "In", "As", "In", "As", "In", "As", "In", "As", "In", "As", "In", "As", "In", "As", "In", "As", "In", "As", "In", "As", "In", "As", "In", "As", "In", "As", "In", "As", "In", "As", "In", "As", "In", "As", "In", "As", "In", "As", "In", "As", "In", "As", "In", "As", "In", "As", "In", "As", "In", "As", "In", "As", "In", "As", "In", "As", "In", "As", "In", "As"], "positions_A": [[8.607, 12.163, 1.002], [0.003, 1.528, 3.196], [2.162, 2.948, 3.117], [2.153, 4.543, 1.071], [-0.003, 12.063, 5.175], [8.548, 1.483, 7.194], [2.159, 2.97, 7.221], [2.156, 4.589, 5.103], [8.608, 6.023, 1.07], [8.603, 7.571, 3.134], [2.15, 9.02, 3.132], [2.195, 10.595, 1.084], [8.597, 6.016, 5.187], [0.001, 7.573, 7.245], [2.158, 9.037, 7.226], [2.154, 10.606, 5.172], [4.303, 12.117, 1.076], [4.306, 1.484, 3.147], [6.451, 2.954, 3.138], [6.454, 4.543, 1.087], [4.309, 12.069, 5.181], [4.359, 1.444, 7.242], [6.443, 2.99, 7.234], [6.451, 4.544, 5.174], [4.303, 6.026, 1.07], [4.304, 7.568, 3.136], [6.451, 9.021, 3.121], [6.413, 10.598, 1.078], [4.314, 6.019, 5.186], [4.306, 7.566, 7.243], [6.454, 9.036, 7.222], [6.456, 10.596, 5.163], [8.599, 12.071, 9.328], [0.0, 1.53, 11.437], [2.164, 2.965, 11.358], [2.153, 4.576, 9.346], [-0.001, 12.057, 13.422], [8.562, 1.458, 15.469], [2.148, 3.024, 15.54], [2.152, 4.574, 13.357], [8.598, 6.019, 9.307], [8.599, 7.576, 11.368], [2.152, 9.026, 11.359], [2.206, 10.567, 9.297], [8.6, 5.995, 13.409], [-0.0, 7.589, 15.457], [2.154, 9.069, 15.47], [2.152, 10.606, 13.395], [4.305, 12.093, 9.315], [4.305, 1.486, 11.368], [6.446, 2.973, 11.354], [6.454, 4.537, 9.299], [4.304, 12.061, 13.402], [4.345, 1.458, 15.454], [6.453, 2.98, 15.465], [6.452, 4.533, 13.405], [4.312, 6.02, 9.309], [4.304, 7.564, 11.378], [6.446, 9.028, 11.36], [6.394, 10.557, 9.298], [4.309, 5.994, 13.42], [4.306, 7.592, 15.463], [6.458, 9.071, 15.469], [6.455, 10.603, 13.393], [8.601, -0.045, 17.703], [8.604, 1.601, 19.753], [2.153, 3.123, 19.762], [2.153, 4.617, 17.603], [8.607, 0.077, 21.908], [8.607, 1.595, 24.064], [2.152, 3.116, 24.078], [2.152, 4.633, 21.924], [8.607, 0.072, 26.216], [8.607, 1.59, 28.37], [2.152, 3.116, 28.382], [2.152, 4.638, 26.23], [8.607, 0.081, 30.532], [8.607, 1.577, 32.689], [2.175, 3.035, 32.584], [2.154, 4.658, 30.523], [8.583, 6.076, 17.702], [8.606, 7.697, 19.767], [2.152, 9.229, 19.733], [2.151, 10.648, 17.525], [8.607, 6.159, 21.912], [8.607, 7.678, 24.069], [2.152, 9.202, 24.068], [2.152, 10.722, 21.911], [8.607, 6.161, 26.228], [8.607, 7.681, 28.383], [2.152, 9.208, 28.385], [2.152, 10.722, 26.224], [8.607, 6.19, 30.561], [8.607, 7.606, 32.771], [2.158, 9.088, 32.598], [2.156, 10.731, 30.544], [4.309, -0.044, 17.696], [4.308, 1.599, 19.75], [6.456, 3.14, 19.735], [6.455, 4.56, 17.523], [4.304, 0.077, 21.909], [4.304, 1.593, 24.069], [6.455, 3.116, 24.069], [6.456, 4.633, 21.911], [4.304, 0.073, 26.225], [4.304, 1.59, 28.384], [6.456, 3.117, 28.382], [6.455, 4.636, 26.226], [4.304, 0.098, 30.561], [4.303, 1.521, 32.771], [6.431, 3.036, 32.592], [6.454, 4.657, 30.527], [4.328, 6.076, 17.705], [4.305, 7.698, 19.768], [6.455, 9.228, 19.749], [6.455, 10.633, 17.536], [4.304, 6.159, 21.912], [4.304, 7.678, 24.067], [6.456, 9.202, 24.071], [6.456, 10.724, 21.919], [4.304, 6.16, 26.224], [4.304, 7.684, 28.375], [6.455, 9.207, 28.385], [6.456, 10.722, 26.227], [4.304, 6.188, 30.546], [4.304, 7.593, 32.759], [6.451, 9.088, 32.596], [6.452, 10.73, 30.543]]}, "run_times": ["r²SCAN+rVV10 relaxation of a strained layer in VASP, 2 runs (4 to 32 atoms): 54 to 3,472 s each on 16 vCPUs (AMD EPYC).", "r²SCAN and HSE06 levels of a strained layer in VASP, 2 runs (4 to 32 atoms): 94 to 981 s each on 16 vCPUs (AMD EPYC).", "r²SCAN levels of a strained layer, without and with spin–orbit coupling, in VASP, 2 runs (4 to 32 atoms): 46 to 765 s each on 16 vCPUs (AMD EPYC).", "r²SCAN relaxation of the superlattice in VASP (128 atoms): 3,759 s on 60 vCPUs (Intel Xeon)."]}